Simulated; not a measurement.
{"formula": "Ag3PuCl6", "space_group": "R-3", "property": "Bader charges", "method": {"name": "r²SCAN+U (U = 1 eV on Pu), with Bader's analysis of the density", "program": "our DFT code", "known_error": "In our tests on over 100 crystals, our DFT code's and VASP's mean charges of an element differed by 0.01 e in the median, and by about 0.3 e at most, in perchlorates, where our DFT code's match a calculation with all the electrons."}, "notes": ["A Bader charge is not an oxidation state: in a salt it's usually smaller, and in an alloy it also counts how the atoms share the space.", "Our own script averages the atoms' charges, and gives any maximum of the density on a bond between two like atoms of a non-metal or metalloid to those atoms.", "The values leave out spin–orbit coupling.", "The remaining notes are on the crystal's structure and ground state.", "With spin–orbit coupling a gap in r²SCAN+U is usually too narrow, so it needn't be nearer the real one than the gap without.", "r²SCAN+U can choose the wrong magnetic order, or give one to a crystal that really has none."], "caution": "The crystal's structure or ground state is in some doubt; see the notes after the results.", "structure": {"cell": {"a": 6.861, "c": 19.324}, "sites": [["Ag", "3a", 0, 0, 0], ["Ag", "6c", 0, 0, 0.311], ["Pu", "3b", 0, 0, 0.5], ["Cl", "18f", 0.0139, 0.3212, 0.5875]], "relaxed_in": "r²SCAN+U (U = 1 eV on Pu)", "starting_structure": "a calculated one from the Alexandria database"}, "values": {"mean_charges_e": {"Ag": 0.64, "Pu": 2.05, "Cl": -0.66}, "mean_basin_volumes_Å3": {"Ag": 19.9, "Pu": 20.6, "Cl": 29.7}}, "ground_state": {"method": "r²SCAN+U", "program": "our DFT code", "energy_above_hull_meV_per_atom": 31, "magnetic_order": "ferromagnetic", "kind_of_order_is_decided_in_this_method": false}, "notes_on_the_results": {"notes": ["The remaining notes are on the crystal's structure and ground state.", "The ground state's moments on plutonium are the spins alone, without the orbital moments that spin–orbit coupling brings. The real moments on plutonium, and their order, may be quite different, or they may vanish.", "The magnetic order is undecided, since the lowest states are too close to rank with confidence.", "The gap depends on the order: in r²SCAN+U and on the same k-points, another state, with opposed spins and no net moment, has a gap that is 0.06 eV wider.", "An order of the f orbitals strains the crystal by up to 0.4%, which is averaged out in the structure that is given."]}, "run_times": {"this_property": ["Our DFT code, r²SCAN+U single point with Bader charges (10 atoms, 180 k-points, spin-polarised): 67 s on 16 vCPUs (Intel Xeon)."]}}